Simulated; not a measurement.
{"film": "Cu", "face": "Cu(111)", "precursor": "Cu(hfac)(vtms)", "co_reactants": ["N2O"], "abbreviations": {"vtms": "vinyltrimethylsilane, SiC5H12", "Hhfac": "hexafluoroacetylacetone (enol), C5H2O2F6", "hfac": "hexafluoroacetylacetonate, C5HO2F6"}, "about": "A calculated cycle of thermal atomic layer deposition (ALD), in growth on one face of the film itself, so it says nothing of nucleation on another material. Its values are calculated, and use a measurement only where they say so. The precursor and the process may never have been tried, and volatility wasn't calculated. * marks an adsorbed species, (g) a gas and (s) a solid. Formulas show which atoms are joined, and no multiple bonds.", "caveat": "In rev-vdW-DF2's tests of this slab with Cl, CO and an adatom, a finer k-mesh than the energies' moved an energy of adsorption by up to 0.02 eV (1.4%), a wider cell (where the site was the same) by 0.03 eV (2.2%), and more held layers by 0.04 eV (3.0%), where the percentages are of those energies' mean size.", "series": ["Thermal ALD on Cu(111) with N2O, in which the metal's precursor changes", "Thermal ALD on Cu(111) from Cu(hfac)(vtms), in which the co-reactant changes", "Thermal ALD from Cu(hfac)(vtms) and N2O, in which the film or its face changes"], "method": {"slab": "The slab was cut from the crystal at rev-vdW-DF2's lattice (a = 3.608 Å), and is 6.2 Å thick, with its lowest 50% of atoms held.", "dft": "Plane-wave PAW DFT in our DFT code. Each adsorbed fragment and each step was calculated alone on a slab about 11 to 14 Å wide. Learned potentials proposed poses and paths, and rev-vdW-DF2 gave the structures and the adsorbates' harmonic vibrations. r²SCAN+rVV10, optB88-vdW and RPBE are single points on those. optB88-vdW is close kin to rev-vdW-DF2, so their agreement shows little. RPBE has no dispersion, and can leave a molecule unbound on those structures, which acts as a false barrier to its landing, so its kinetics means little for bulky precursors.", "network": "The steps were listed by rule: the loss of each ligand, the scissions of small fragments, chosen transfers of H and of ligands, and the ways to volatile products. A step outside that list may be faster. A metal complex or silane that any of our cycles doses is taken only in the pose in which it lands, even where a step makes it on the face. Some have a form that is lower by 0.2 to about 2 eV, so such a step can be far too slow. A larger ligand breaks down only by the one or two routes that a rough search with the learned potential PET-MAD found easiest, and takes H in one order. That choice matters: for one Ru precursor, adding other cycles' carbon fragments cut the growth 7 to 600 times, and the precursor's own deposition thousands of times.", "rates": "Harmonic transition-state theory, on the adsorbates' own modes less a saddle's lowest, with those under 50 cm⁻¹ raised to that, and ideal gases with their full entropy. There's no tunnelling, and equivalent paths count once. Diffusion and a molecule's landing in its adsorbed state are assumed to have no barrier. An atom joins or leaves a solid, with no barrier, as a bare adatom. On a flat face a lone one usually lies well above the solid, so the last ligand may leave more easily at a real step or island. A metal atom can also do so with one of the face's O, as at a kink, and in a further run with one halogen. Either can give etching, which may or may not be real. Where DFT's layers of a compound film's own elements, or of Al or Zn, gather into islands, atoms also pass straight between those and the solids, which can speed etching as well as growth, though a step's values are a lone adatom's. Other atoms first have to leave theirs.", "simulation": "Our own mean-field rate equations, with 15 sites a nm² and nothing fitted to measurements, ran from the clean face for up to 100 cycles. Residues can go on building up for thousands, so even a growth that isn't marked as still changing may later fall, or stop. By-products never return, one with a metal, Si or B but no C or H leaves no faster than its vapour pressure in that functional allows (where it isn't also a reactant, and the calculated solids and 100 Pa of O2 can make it up; RPBE's is often many powers of ten above the others', and can give false etching), and the face keeps its structure. In a cycle, residues stay on top and block the face, and a solid that their chemical potentials favour is only noted. The precursor was also run by itself, on the steps that all its cycles on this face share, and once more with its metal's carbides, nitrides, oxides and phosphides free to grow and one atomic layer of the film within reach. Any carbon of its own can also become graphite, with no barrier, in a third such run, and in no other. In those three its own O, and its N except on a nitride, are crowded as its other fragments are. No other solid has a surface of its own, so the model can miss the growth of an oxide that ends a real window. The cycles ended sooner only where they repeated exactly, or were very slow to integrate. Any others are marked as still changing if their deposit varied by over 5% plus 0.005 atoms a nm² in the last 30, unless they swing. A swing's mean can depend on the time steps. Bare foreign adatoms that are under 1e-20 a site name no solid, unless the face also holds islands of them, or bare carbon chains.", "crowding": "A fragment's binding weakens as in DFT's layers of it, or of one with the same two or more atoms other than H, and steeply beyond the densest, which a small cell can make too sharp for a large ligand. Any other, and NH3, is raised by the layer's spreading pressure times its van der Waals footprint, and if it's volatile by at most its binding. Any attraction in DFT's layers is left out, unless single atoms gather into islands. A gas with a calculated vapour pressure counts as volatile above 1e-4 Pa, a sharp switch that can itself start or stop the growth. Only this cycle's own layers lend their curves, so another cycle on this face may crowd the same fragment differently. A molecule that may lie on top of the layer takes almost no room, so one that evaporates slowly can pile up past a layer. A metal complex's saddle is raised as its reactants are, and any other by the mean of its two sides. There are no hydrogen bonds between unlike species, so NH3 and H2O are hindered too much. In 5678 of our rev-vdW-DF2 calculations of a fragment or a saddle in a layer of another, made after this rule was chosen, the mean rise was 0.52 eV, and 0.80 eV by this rule, whose mean error was 0.50 eV (77% of the rises' mean size). 40% of those layers were of O, CO, Cl or F, and 75% on pure metals. A full layer can jam, since a step's products need their whole size in it, which can give a false lack of growth. Growth can be very sensitive to those sizes: making one residue 7% smaller cut one cycle's a hundredfold, and giving fragments that differ only in H their own sizes, in place of one, moved some onsets by over 200 K, in several functionals alike. The model also assumes that H crowds only H, that bare metal atoms crowd only each other, that a co-reactant's own O, N, halogen, Si, B, Al or Zn species crowd only each other (but for O beside a halide or oxide precursor), and that all the rest crowd each other. In DFT's layers those groups do crowd each other. The assumption stands in for a real layer's defects and for reactions on top of it, so the groups' amounts can add up to more than a real face holds. One further run has a single group. Where a layer was calculated in two cells, and its lone fragment binds more strongly in the wider one than in the narrower, that gain is left out, as is any smaller repulsion."}, "checks_against_measurements": ["This model missed our pass mark against published processes (70% of each outcome right, and temperatures within 50 K, better than guessing their median and 75% in order). So did an earlier version, whose cases guided its changes. It ran at its own doses, on flat faces, and is fitted to no case, but wasn't built blind to any. Growth counted, self-limited or not, at any temperature that the paper tried, unless one foreign solid stayed favoured. The figures are rev-vdW-DF2's. Its new cases are too few for a pass. Of 6 processes that grew the metal, it grew it in 3, but all of those are just old cases with one more dose. In 6 that grew an oxide or a nitride, it grew no metal, but nothing else either. For 7 precursors, its temperatures of decomposition were a mean 219 K from the published ones (42% of the absolute temperature; +162 K with its sign), or 120 K (23%; +40 K) if their carbon can become graphite, against 85 K for guessing their median. Many of the published ones are only upper bounds, and one is disputed. On the old cases, which are no test of the changes, it grew the metal in 19 of the 24 that did (RPBE in 4, and rev-vdW-DF2 in 2 if every adsorbate crowds every other), and wrongly in 3 of the 11 that didn't. It was off by 78 K (16%; +58 K) in 18 lowest reported temperatures of growth, against 47 K for guessing, and by 267 K (50%; +255 K) in 8 of decomposition, or 126 K (24%; +37 K) with graphite, against 86 K. Temperatures outside 50 to 650 °C count as those ends, and without graphite 9 of the 15 precursors didn't decompose below 650 °C. Most of the processes that grew the metal burn the ligands of Ru, Rh or Ir, and none confirms the model's growth from a chloride, or of a silicide or an aluminide.", "The model also missed our pass mark on published processes for Co, Cu, Ni, Pt, W and four nitrides, with no silicide or aluminide among them. They were listed beforehand, but the model was then changed after runs on closely related cycles, and a few weren't calculated. In rev-vdW-DF2 it grew the metal in 13 of 15 that did (7 if every adsorbate crowds every other, and 4 in RPBE), though two of those were only a Cu precursor's own decomposition. The count stayed at 13 until more of nitrogen's steps were added, which made it 14, but that came after these results had been seen, so the gain is no test. It grew the metal in just 2 of 12 more that had been set aside as poorer tests. It grew a conducting nitride in 2 of 10 that did, and only from 450 °C. Of 28 that gave an oxide, another nitride or nothing, it wrongly grew the conductor in 11 (4 with that crowding), and nothing in 14. With O₂ or O₃ as the only co-reactant, all 12 processes of Co, Cu, Ni and W really gave oxides, but it gave the metal in 7. It was off by a mean 122 K (23% of the absolute temperature; +89 K with its sign) in 11 lowest reported temperatures of growth, most of all on the nitrides, against 79 K for guessing their median. In 11 temperatures of decomposition, many only bounds and none on Cu or Ni, it was off by 264 K (51%; +264 K), or 135 K (26%; +84 K) with graphite, against 66 K. Those figures count as 650 °C the 2 that didn't grow below that, and the 7 that didn't decompose (1 with graphite).", "Against the tabulated enthalpies of 26 whole reactions of 12 precursors (halides, carbonyls and RuO₄), for each molecule of precursor, the mean absolute error was 1.57 eV (47% of the mean size) in rev-vdW-DF2, 1.59 (47%) in r²SCAN+rVV10, 1.94 (57%) in optB88-vdW and 1.76 (52%) in RPBE. Every one was too far uphill in every method, so the methods' spread doesn't show this error. VASP repeated three of them in all but RPBE, and was a further 0.05 to 0.36 eV uphill (2% to 13% of the error). In rev-vdW-DF2, 93 differences between them of over 0.3 eV (5.1 on average) were 15% off, and 95% had the right sign. So rev-vdW-DF2 missed our pass mark (0.5 eV and 15%). For 3 that burn two precursors' ligands, the mean absolute error was 5.53 eV (8.9% of the mean size) in rev-vdW-DF2, 4.46 (7.1%) in r²SCAN+rVV10, 5.67 (9.1%) in optB88-vdW and 4.88 (7.8%) in RPBE. So rev-vdW-DF2 missed our pass mark (the same).", "Against 15 barriers of small molecules on Ru, Rh, Ir and NiAl, derived from measurements (three are those of functionals that match molecular beams, one of them RPBE), the mean absolute error was 0.41 eV (46% of the mean size) in rev-vdW-DF2, 0.50 (55%) in r²SCAN+rVV10, 0.35 (39%) in optB88-vdW and 0.16 (18%) in RPBE. On average rev-vdW-DF2 put the 7 from the gas 0.56 eV (77%) too low, the 5 splittings on the surface 0.29 eV (31%) too low and the 3 recombinations 0.28 eV (22%) too high. In rev-vdW-DF2, 29 differences between them of over 0.2 eV (0.87 on average) were 58% off, and 86% had the right sign. So rev-vdW-DF2 missed our pass mark (0.2 eV and 25%, with differences under 50% off and 85% right in sign). RPBE met it. Trends between faces are barely tested. No measured case had a halogen, a precursor or a large ligand, or was on Mo or a silicide.", "Against 9 binding energies of H, O and small molecules on Ru, Rh and Ir, derived from measurements, the mean absolute error was 0.33 eV (29% of the mean size) in rev-vdW-DF2, 0.49 (43%) in r²SCAN+rVV10, 0.33 (29%) in optB88-vdW and 0.29 (25%) in RPBE. In rev-vdW-DF2, all of them were too strong. RPBE's error is mostly that of NH₃ and two alkanes, which it binds too weakly or not at all. So rev-vdW-DF2 missed our pass mark (0.2 eV and 25%, with differences under 50% off and 85% right in sign). Trends between faces are barely tested. No measured case had a halogen, a precursor or a large ligand, or was on Mo or a compound."], "this_network": {"fragments": 130, "steps": {"with a saddle": 198, "with no saddle on their lowest proposed path": 1, "with an estimated top": 4, "dropped, since a fragment of theirs falls apart by itself": 1}, "layers": 20}, "how_steps_are_given": "All are for the bare face, and count from reactants that lie apart, so crowding changes them. A rate is the constant times each reactant's coverage, and a landing's is for one site at its dose's pressure. The lists of fastest steps rank only scissions, chosen transfers and desorption, and not additions or most other reverse steps, which may be faster.", "cycle": {"simulation": "rev-vdW-DF2's at 625 °C", "outcome": "self-limited growth", "its last cycle's balance for each Cu atom, to two figures, without traces but with side reactions, which an endless supply of gas can make huge": "Cu(hfac)(vtms)(g) + 38 N2O(g) → Cu(s) + vtms(g) + 1.2 CF4(g) + 0.085 CF2O(g) + 2 CO2(g) + 1.7 CO(g) + 38 N2(g) + 17 O2(g) + HF(g)", "route": "One closed route along that cycle's net flows, for one unit of Cu. Others run beside it, so its net reaction needn't be the balance.", "net": {"reaction": "Cu(hfac)(vtms)(g) + 7/2 N2O(g) → Cu(s) + vtms(g) + 5/4 CF4(g) + 7/4 CO2(g) + 2 CO(g) + 7/2 N2(g) + HF(g)", "electronic energy, and free energy at 200, 300 and 400 °C with each gas at 1 bar, in eV": {"rev-vdW-DF2": [-7.12, -12.0, -12.92, -13.84], "r²SCAN+rVV10": [-7.33, -12.21, -13.13, -14.05], "optB88-vdW": [-7.47, -12.35, -13.27, -14.19], "RPBE": [-8.4, -13.28, -14.2, -15.12]}, "by_other_methods": {"about": "Enthalpy at 298 K, partly from measurement. The gases and the solid's free atoms are in each method, in Gaussians, with rev-vdW-DF2's vibrations. It has no spin–orbit coupling, whose lowering of a heavy atom would put deposition further downhill. No rate or simulation uses it. Against the tabulated enthalpies of 12 reductions of gaseous halides and oxides by H₂, the mean absolute error was 0.46 eV (20% of the mean size) in ωB97M-V, 0.55 (23%) in ωB97M(2) and 0.35 (15%) in CCSD(T). So ωB97M-V missed our pass mark (0.5 eV and 15%). On the 26 reactions by which the slabs' methods were checked, the mean absolute error was 0.72 eV (21% of the mean size) in ωB97M-V, 0.85 (25%) in ωB97M(2) and 0.32 (9.4%) in CCSD(T). On the 3 that burn ligands, the mean absolute error was 1.68 eV (2.7% of the mean size) in ωB97M-V, 1.68 (2.7%) in ωB97M(2) and 0.32 (2.1%) in CCSD(T) (on the 1 that gave a value). No scored case had Rh or Ir.", "enthalpy_at_25_°C_eV": {"CCSD(T)": -10.55, "ωB97M-V": -10.68, "ωB97M(2)": -10.33}}}, "doses": [{"dose": "Cu(hfac)(vtms)", "sum": "Cu(hfac)(vtms)(g) → Cu(s) + vtms(g) + 5/4 CF4(g) + 2 CO(g) + HF(g) + 7/8 C2*", "steps": [{"step": "Cu(hfac)(vtms)(g) → Cu(hfac)(vtms)*", "rev-vdW-DF2": [-1.21, 0.0, 3.6, 3.6, 3.5], "r²SCAN+rVV10": [-1.69, 0.0, 3.6, 3.6, 3.5], "optB88-vdW": [-1.57, 0.0, 3.6, 3.6, 3.5], "RPBE": [0.81, 0.81, -10.1, -8.4, -7.2]}, {"step": "Cu(hfac)(vtms)* → Cu(vtms)* + hfac*", "rev-vdW-DF2": [0.3, 0.3, 10.7, 11.3, 11.7], "r²SCAN+rVV10": [0.18, 0.18, 11.9, 12.1, 12.2], "optB88-vdW": [0.41, 0.41, 9.4, 10.3, 10.9], "RPBE": [0.07, 0.07, 12.7, 12.7, 12.8], "bonds_at_the_saddle": "Cu–O 2.42 Å", "log10_prefactor": 13.9}, {"step": "hfac* → CF3C(O)CC(CF3)O* + H*", "rev-vdW-DF2": [0.37, 1.15, 1.7, 3.6, 4.9], "r²SCAN+rVV10": [0.22, 1.15, 1.8, 3.6, 4.9], "optB88-vdW": [0.46, 1.26, 0.6, 2.6, 4.1], "RPBE": [0.62, 1.3, 0.2, 2.3, 3.8], "bonds_at_the_saddle": "C–H 1.70 Å", "log10_prefactor": 13.7}, {"step": "CF3C(O)CC(CF3)O* → CF2C(O)CC(CF3)O* + F*", "rev-vdW-DF2": [0.59, 0.94, 3.6, 5.3, 6.5], "r²SCAN+rVV10": [0.36, 0.93, 3.6, 5.3, 6.5], "optB88-vdW": [0.58, 0.91, 3.9, 5.5, 6.7], "RPBE": [0.94, 1.16, 1.2, 3.3, 4.8], "bonds_at_the_saddle": "C–F 1.98 Å", "log10_prefactor": 13.5}, {"step": "CF2C(O)CC(CF3)O* → CF3C(O)CC(CF)O* + F*", "rev-vdW-DF2": [0.03, 0.8, 5.1, 6.5, 7.5], "r²SCAN+rVV10": [-0.21, 0.7, 6.1, 7.3, 8.2], "optB88-vdW": [0.0, 0.75, 5.6, 7.0, 7.9], "RPBE": [0.19, 0.92, 3.8, 5.4, 6.6], "bonds_at_the_saddle": "C–F 2.04 Å", "log10_prefactor": 13.5}, {"step": "CF3C(O)CC(CF)O* → CF2C(O)CC(CF)O* + F*", "rev-vdW-DF2": [0.55, 0.79, 4.9, 6.4, 7.4], "r²SCAN+rVV10": [0.44, 0.79, 5.0, 6.4, 7.4], "optB88-vdW": [0.51, 0.75, 5.4, 6.7, 7.7], "RPBE": [0.67, 0.93, 3.4, 5.1, 6.3], "bonds_at_the_saddle": "C–F 2.06 Å", "log10_prefactor": 13.3}, {"step": "CF2C(O)CC(CF)O* → CF2C(O)CCO* + CF*", "rev-vdW-DF2": [0.09, 0.93, 3.5, 5.2, 6.3], "r²SCAN+rVV10": [0.1, 0.83, 4.5, 6.0, 7.0], "optB88-vdW": [0.05, 0.95, 3.2, 4.9, 6.1], "RPBE": [-0.14, 1.17, 0.9, 3.0, 4.4], "bonds_at_the_saddle": "C–C 2.13 Å", "log10_prefactor": 13.3}, {"step": "Cu(vtms)* → Cu* + vtms*", "note": "Its top is the highest of several saddles.", "rev-vdW-DF2": [0.73, 0.81, 4.4, 5.9, 7.0], "r²SCAN+rVV10": [0.72, 0.84, 4.2, 5.7, 6.8], "optB88-vdW": [0.73, 0.79, 4.7, 6.2, 7.2], "RPBE": [1.13, 1.13, 0.9, 3.1, 4.6], "bonds_at_the_saddle": "Cu–C 3.09 Å", "log10_prefactor": 13.1}, {"step": "vtms* → vtms(g)", "rev-vdW-DF2": [0.59, 0.59, 11.5, 12.5, 13.1], "r²SCAN+rVV10": [0.9, 0.9, 8.2, 9.7, 10.8], "optB88-vdW": [0.66, 0.66, 10.7, 11.8, 12.6], "RPBE": [-0.61, 0.0, 13.0, 13.1, 13.1], "log10_prefactor": 17.7}, {"step": "CF2C(O)CCO* → CFC(O)CCO* + F*", "rev-vdW-DF2": [-0.16, 0.58, 7.0, 8.1, 8.8], "r²SCAN+rVV10": [-0.4, 0.51, 7.8, 8.8, 9.4], "optB88-vdW": [-0.17, 0.56, 7.3, 8.3, 9.0], "RPBE": [-0.02, 0.69, 5.9, 7.2, 8.1], "bonds_at_the_saddle": "C–F 2.15 Å", "log10_prefactor": 13.2}, {"step": "CFC(O)CCO* → CFCO* + CCO*", "rev-vdW-DF2": [0.15, 0.59, 7.2, 8.3, 9.0], "r²SCAN+rVV10": [-0.03, 0.57, 7.4, 8.4, 9.2], "optB88-vdW": [0.21, 0.58, 7.3, 8.3, 9.1], "RPBE": [0.16, 0.61, 7.0, 8.1, 8.9], "bonds_at_the_saddle": "C–C 2.25 Å", "log10_prefactor": 13.5}, {"step": "CFCO* → CCO* + F*", "rev-vdW-DF2": [-1.49, 0.33, 9.9, 10.5, 11.0], "r²SCAN+rVV10": [-1.73, 0.44, 8.7, 9.6, 10.2], "optB88-vdW": [-1.6, 0.22, 11.0, 11.5, 11.8], "RPBE": [-1.52, 0.25, 10.7, 11.2, 11.6], "bonds_at_the_saddle": "C–F 1.78 Å", "log10_prefactor": 13.4}, {"step": "CCO* → CO* + C*", "times": "2", "rev-vdW-DF2": [1.94, 2.43, -12.3, -7.8, -4.7], "r²SCAN+rVV10": [1.86, 2.45, -12.5, -8.0, -4.9], "optB88-vdW": [2.0, 2.46, -12.5, -8.1, -4.9], "RPBE": [2.12, 2.56, -13.6, -8.9, -5.7], "bonds_at_the_saddle": "C–C 2.06 Å", "log10_prefactor": 13.6}, {"step": "CO* → CO(g)", "times": "2", "rev-vdW-DF2": [0.93, 0.93, 6.4, 7.9, 9.0], "r²SCAN+rVV10": [1.14, 1.14, 4.1, 6.1, 7.4], "optB88-vdW": [0.86, 0.86, 7.1, 8.5, 9.5], "RPBE": [0.47, 0.47, 11.2, 11.9, 12.4], "log10_prefactor": 16.1}, {"step": "2 C* → C2*", "times": "7/8", "note": "Its top isn't a converged saddle, but is held where a learned potential's was.", "rev-vdW-DF2": [-3.13, 0.0, 13.0, 13.1, 13.1], "r²SCAN+rVV10": [-3.19, 0.0, 13.0, 13.1, 13.1], "optB88-vdW": [-3.19, 0.0, 13.0, 13.1, 13.1], "RPBE": [-3.19, 0.0, 13.0, 13.1, 13.1], "log10_prefactor": 13.1}, {"step": "C* + F* → CF*", "times": "1/4", "rev-vdW-DF2": [-0.65, 1.08, 1.9, 3.9, 5.3], "r²SCAN+rVV10": [-0.35, 1.31, -0.6, 1.9, 3.6], "optB88-vdW": [-0.61, 1.09, 1.8, 3.8, 5.2], "RPBE": [-0.87, 0.99, 2.9, 4.7, 6.0], "bonds_at_the_saddle": "C–F 2.08 Å", "log10_prefactor": 13.4}, {"step": "CF* + F* → CF2*", "times": "5/4", "rev-vdW-DF2": [0.32, 1.01, 2.7, 4.6, 5.9], "r²SCAN+rVV10": [0.57, 1.21, 0.6, 2.8, 4.4], "optB88-vdW": [0.33, 0.99, 2.9, 4.8, 6.1], "RPBE": [0.17, 0.96, 3.2, 5.0, 6.3], "bonds_at_the_saddle": "F–C 2.03 Å", "log10_prefactor": 13.5}, {"step": "CF2* + F* → CF3*", "times": "5/4", "rev-vdW-DF2": [-0.24, 0.25, 10.0, 10.5, 10.8], "r²SCAN+rVV10": [-0.04, 0.32, 9.3, 9.9, 10.3], "optB88-vdW": [-0.23, 0.24, 10.2, 10.6, 11.0], "RPBE": [-0.44, 0.2, 10.6, 11.0, 11.2], "bonds_at_the_saddle": "C–F 2.24 Å", "log10_prefactor": 12.7}, {"step": "CF3* + F* → CF4*", "times": "5/4", "rev-vdW-DF2": [-0.23, 1.59, -3.1, -0.1, 2.0], "r²SCAN+rVV10": [0.05, 1.81, -5.4, -2.0, 0.3], "optB88-vdW": [-0.13, 1.61, -3.3, -0.3, 1.8], "RPBE": [-0.73, 1.25, 0.5, 2.9, 4.5], "bonds_at_the_saddle": "F–C 2.14 Å", "log10_prefactor": 13.9}, {"step": "CF4* → CF4(g)", "times": "5/4", "rev-vdW-DF2": [0.13, 0.13, 13.0, 13.1, 13.1], "r²SCAN+rVV10": [0.2, 0.2, 12.9, 13.1, 13.1], "optB88-vdW": [0.2, 0.2, 13.0, 13.1, 13.1], "RPBE": [-0.08, 0.0, 13.0, 13.1, 13.1], "log10_prefactor": 14.3}, {"step": "F* + H* → HF*", "rev-vdW-DF2": [0.23, 1.08, 2.9, 4.8, 6.2], "r²SCAN+rVV10": [0.61, 1.38, -0.3, 2.2, 4.0], "optB88-vdW": [0.25, 1.1, 2.7, 4.7, 6.1], "RPBE": [-0.12, 0.96, 4.2, 5.9, 7.2], "bonds_at_the_saddle": "F–H 1.49 Å", "log10_prefactor": 14.4}, {"step": "HF* → HF(g)", "rev-vdW-DF2": [0.15, 0.15, 11.9, 12.1, 12.2], "r²SCAN+rVV10": [0.2, 0.2, 11.4, 11.6, 11.8], "optB88-vdW": [0.17, 0.17, 11.7, 11.9, 12.0], "RPBE": [0.02, 0.02, 13.0, 13.1, 13.1], "log10_prefactor": 13.4}, {"step": "Cu* → Cu(s)", "reaction_energy_eV": {"rev-vdW-DF2": -0.81, "r²SCAN+rVV10": -0.97, "optB88-vdW": -0.76, "RPBE": -0.7}}]}, {"dose": "N2O", "sum": "7/2 N2O(g) + 7/8 C2* → 7/4 CO2(g) + 7/2 N2(g)", "steps": [{"step": "N2O(g) → N2O*", "times": "7/2", "rev-vdW-DF2": [-0.15, 0.0, 5.1, 5.0, 5.0], "r²SCAN+rVV10": [-0.22, 0.0, 5.1, 5.0, 5.0], "optB88-vdW": [-0.2, 0.0, 5.1, 5.0, 5.0], "RPBE": [0.1, 0.1, 2.6, 3.0, 3.3]}, {"step": "N2O* → N2* + O*", "times": "7/2", "rev-vdW-DF2": [-1.95, 0.28, 8.3, 8.7, 9.0], "r²SCAN+rVV10": [-2.28, 0.14, 9.8, 10.0, 10.1], "optB88-vdW": [-2.05, 0.26, 8.5, 8.9, 9.2], "RPBE": [-1.7, 0.76, 3.2, 4.5, 5.4], "bonds_at_the_saddle": "N–O 1.31 Å", "log10_prefactor": 11.2}, {"step": "N2* → N2(g)", "times": "7/2", "rev-vdW-DF2": [0.07, 0.07, 12.5, 12.5, 12.5], "r²SCAN+rVV10": [0.1, 0.1, 12.2, 12.2, 12.2], "optB88-vdW": [0.1, 0.1, 12.2, 12.2, 12.2], "RPBE": [-0.06, 0.0, 13.0, 13.1, 13.1], "log10_prefactor": 13.1}, {"step": "C2* + O* → CCO*", "times": "7/4", "rev-vdW-DF2": [-1.55, 1.54, -3.0, -0.2, 1.8], "r²SCAN+rVV10": [-1.17, 1.84, -6.2, -2.8, -0.4], "optB88-vdW": [-1.55, 1.54, -3.0, -0.2, 1.8], "RPBE": [-2.01, 1.5, -2.5, 0.2, 2.2], "bonds_at_the_saddle": "C–O 1.82 Å", "log10_prefactor": 13.4}, {"step": "CCO* + O* → CC(O)O*", "times": "7/4", "rev-vdW-DF2": [0.86, 1.18, 0.2, 2.4, 3.9], "r²SCAN+rVV10": [1.08, 1.3, -1.1, 1.3, 3.0], "optB88-vdW": [0.9, 1.21, -0.1, 2.1, 3.6], "RPBE": [0.78, 1.28, -0.9, 1.5, 3.1], "bonds_at_the_saddle": "C–O 1.79 Å", "log10_prefactor": 12.8}, {"step": "CC(O)O* → CO2* + C*", "times": "7/4", "rev-vdW-DF2": [0.43, 0.76, 5.6, 7.0, 8.0], "r²SCAN+rVV10": [0.47, 0.78, 5.4, 6.9, 7.9], "optB88-vdW": [0.41, 0.75, 5.7, 7.1, 8.1], "RPBE": [0.1, 0.69, 6.3, 7.6, 8.5], "bonds_at_the_saddle": "C–C 2.13 Å", "log10_prefactor": 13.7}, {"step": "CO2* → CO2(g)", "times": "7/4", "rev-vdW-DF2": [0.14, 0.14, 12.6, 12.7, 12.8], "r²SCAN+rVV10": [0.21, 0.21, 11.9, 12.1, 12.2], "optB88-vdW": [0.19, 0.19, 12.1, 12.3, 12.4], "RPBE": [-0.08, 0.0, 13.0, 13.1, 13.1], "log10_prefactor": 14.0}, {"step": "2 C* → C2*", "times": "7/8", "values": "as above"}]}]}, "competing_reactions": {"fastest_steps_of_each_reactant_and_ligand": {"Cu(hfac)(vtms)*": [{"step": "Cu(hfac)(vtms)* → Cu(vtms)* + hfac*", "values": "as above"}, {"step": "Cu(hfac)(vtms)* → Cu(hfac)(vtms)(g)", "rev-vdW-DF2": [1.21, 1.21, 5.1, 7.3, 8.7], "r²SCAN+rVV10": [1.69, 1.69, 0.1, 3.1, 5.2], "optB88-vdW": [1.57, 1.57, 1.3, 4.1, 6.0], "RPBE": [-0.81, 0.0, 13.0, 13.1, 13.1], "log10_prefactor": 17.9}, {"step": "Cu(hfac)(vtms)* + H* → Cu(vtms)* + Hhfac*", "note": "Its top is the highest of several saddles.", "rev-vdW-DF2": [0.4, 0.88, 4.7, 6.2, 7.3], "r²SCAN+rVV10": [0.72, 1.07, 2.7, 4.6, 5.9], "optB88-vdW": [0.51, 0.93, 4.1, 5.7, 6.9], "RPBE": [-0.31, 0.8, 5.5, 6.9, 7.9], "bonds_at_the_saddle": "Cu–O 2.01 Å, O–H 1.31 Å", "log10_prefactor": 14.0}], "N2O*": [{"step": "N2O* → N2O(g)", "rev-vdW-DF2": [0.15, 0.15, 12.8, 12.9, 13.0], "r²SCAN+rVV10": [0.22, 0.22, 12.1, 12.3, 12.5], "optB88-vdW": [0.2, 0.2, 12.3, 12.5, 12.6], "RPBE": [-0.1, 0.0, 13.0, 13.1, 13.1], "log10_prefactor": 14.3}, {"step": "N2O* → N2* + O*", "values": "as above"}, {"step": "N2O* → NO* + N*", "rev-vdW-DF2": [0.86, 1.39, -3.2, -0.8, 0.9], "r²SCAN+rVV10": [0.58, 1.24, -1.7, 0.4, 2.0], "optB88-vdW": [0.89, 1.41, -3.4, -1.0, 0.8], "RPBE": [1.51, 1.96, -9.3, -5.8, -3.4], "bonds_at_the_saddle": "N–N 2.27 Å", "log10_prefactor": 11.4}], "vtms*": [{"step": "vtms* → vtms(g)", "values": "as above"}, {"step": "vtms* → Si(CH3)3* + CH2CH*", "rev-vdW-DF2": [0.44, 0.88, 2.6, 4.2, 5.4], "r²SCAN+rVV10": [0.26, 0.8, 3.5, 5.0, 6.0], "optB88-vdW": [0.54, 0.97, 1.7, 3.5, 4.7], "RPBE": [0.67, 1.17, -0.5, 1.6, 3.2], "bonds_at_the_saddle": "C–Si 2.49 Å", "log10_prefactor": 12.0}, {"step": "vtms* → Si(CH3)2(CHCH2)* + CH3*", "rev-vdW-DF2": [0.35, 1.42, -2.9, -0.3, 1.5], "r²SCAN+rVV10": [0.13, 1.32, -1.9, 0.6, 2.3], "optB88-vdW": [0.47, 1.54, -4.2, -1.4, 0.6], "RPBE": [0.72, 1.84, -7.4, -4.0, -1.7], "bonds_at_the_saddle": "Si–C 2.25 Å", "log10_prefactor": 12.2}], "hfac*": [{"step": "hfac* + O* → CF3C(O)CC(CF3)O* + OH*", "rev-vdW-DF2": [-0.19, 0.71, 6.3, 7.3, 8.1], "r²SCAN+rVV10": [-0.28, 0.77, 5.6, 6.7, 7.6], "optB88-vdW": [-0.12, 0.77, 5.6, 6.8, 7.6], "RPBE": [0.05, 0.87, 4.5, 5.9, 6.8], "bonds_at_the_saddle": "C–H 1.35 Å, H–O 1.30 Å", "log10_prefactor": 13.5}, {"step": "hfac* → CF2C(O)CHC(CF3)O* + F*", "rev-vdW-DF2": [0.14, 0.92, 3.3, 4.9, 6.0], "r²SCAN+rVV10": [-0.16, 0.85, 4.0, 5.5, 6.5], "optB88-vdW": [0.12, 0.87, 3.8, 5.3, 6.4], "RPBE": [0.69, 1.33, -1.2, 1.2, 2.9], "bonds_at_the_saddle": "C–F 1.93 Å", "log10_prefactor": 13.0}, {"step": "hfac* → CF3C(O)CC(CF3)O* + H*", "values": "as above"}]}, "the_precursor_alone": {"gases_given_off_less_taken_up_per_nm2": {"Cu(hfac)(vtms)(g)": -3.3, "vtms(g)": 3.3, "HF(g)": 2.0, "Cu(hfac)2(g)": 0.3, "C2H2(g)": 0.24, "Hhfac(g)": 0.067, "H2(g)": 0.0099}, "left_on_each_nm2": {"CF3C(O)CC(CF3)O*": 2.1, "F*": 1.2, "CCO*": 1.1}, "one_of_its_routes": "Cu(hfac)(vtms)(g) → 1/2 Cu(s) + 1/2 Cu(hfac)2(g) + vtms(g)", "steps": [{"step": "Cu(hfac)(vtms)(g) → Cu(hfac)(vtms)*", "values": "as above"}, {"step": "Cu(hfac)(vtms)* → Cu(vtms)* + hfac*", "values": "as above"}, {"step": "Cu(vtms)* → Cu* + vtms*", "values": "as above"}, {"step": "Cu* + hfac* → Cu(hfac)*", "times": "1/2", "rev-vdW-DF2": [-0.62, 0.06, 11.7, 11.8, 11.9], "r²SCAN+rVV10": [-0.56, 0.12, 11.2, 11.4, 11.5], "optB88-vdW": [-0.59, 0.04, 12.0, 12.1, 12.1], "RPBE": [-1.07, 0.0, 12.4, 12.4, 12.4], "bonds_at_the_saddle": "Cu–O 3.89 Å", "log10_prefactor": 12.4}, {"step": "Cu(hfac)* + hfac* → Cu(hfac)2*", "times": "1/2", "rev-vdW-DF2": [-0.04, 0.06, 11.8, 11.9, 12.0], "r²SCAN+rVV10": [0.01, 0.12, 11.1, 11.3, 11.5], "optB88-vdW": [-0.16, 0.0, 13.0, 12.9, 12.8], "RPBE": [0.17, 0.21, 10.1, 10.5, 10.8], "bonds_at_the_saddle": "Cu–O 2.46 Å", "log10_prefactor": 12.4}, {"step": "Cu(hfac)2* → Cu(hfac)2(g)", "times": "1/2", "rev-vdW-DF2": [1.65, 1.65, 0.3, 3.3, 5.3], "r²SCAN+rVV10": [2.08, 2.08, -4.2, -0.5, 2.1], "optB88-vdW": [2.04, 2.04, -3.8, -0.1, 2.4], "RPBE": [-0.42, 0.0, 13.0, 13.1, 13.1], "log10_prefactor": 17.8}, {"step": "vtms* → vtms(g)", "values": "as above"}, {"step": "Cu* → Cu(s)", "times": "1/2", "values": "as above"}]}, "by_thermodynamics": {"Cu(hfac)(vtms)": {"reaction": "Cu(hfac)(vtms)(g) → SiO2(s) + Cu(s) + 33/4 C(s) + 7/4 CH4(g) + 6 HF(g)", "electronic energy, and free energy at 200, 300 and 400 °C with each gas at 1 bar, in eV": {"rev-vdW-DF2": [-8.85, -13.02, -13.82, -14.61], "r²SCAN+rVV10": [-8.83, -13.0, -13.8, -14.59], "optB88-vdW": [-8.92, -13.08, -13.89, -14.68], "RPBE": [-7.66, -11.83, -12.64, -13.43]}}, "N2O": {"reaction": "2 Cu(s) + N2O(g) → Cu2O(s) + N2(g)", "electronic energy, and free energy at 200, 300 and 400 °C with each gas at 1 bar, in eV": {"rev-vdW-DF2": [-1.69, -1.74, -1.75, -1.75], "r²SCAN+rVV10": [-1.89, -1.95, -1.95, -1.96], "optB88-vdW": [-1.97, -2.03, -2.03, -2.04], "RPBE": [-1.39, -1.45, -1.45, -1.46]}}}, "decomposition_in_the_gas": {"method": "Single points in Gaussian bases in our DFT code, on PBE0-D3(BJ) structures, for the single steps that a search with the learned potential OrbMol-v2 found likeliest. Saddles have transition-state theory's rates, and bonds that break without one a ceiling, from rejoining at every collision. Surfaces, chains and routes of several steps aren't counted, and can be far faster. Against 5 measured rates of silanes' and aluminium alkyls' eliminations at high pressure, the rates were off by a mean factor of 18.1 in ωB97M-V, 19.8 in PBE0-D3(BJ) and 86.0 in r²SCAN-D4. So ωB97M-V missed our pass mark (tenfold, with differences under 50% off and 85% right in sign). No transition metal's rate was checked, nor the slowing at low pressure. These rates aren't in the simulation.", "Cu(hfac)(vtms)": {"fastest_at_400_°C": "Cu(hfac)(vtms) → Cu(hfac) + vtms", "log10 of a ceiling on the calculated channels' forward rate per second at 200, 300 and 400 °C": {"ωB97M-V": [1.1, 4.4, 6.4], "PBE0-D3(BJ)": [-0.4, 3.1, 5.6], "r²SCAN-D4": [-4.1, 0.1, 3.0], "ωB97M(2)": [-2.0, 1.8, 4.5], "CCSD(T)": [-1.2, 2.4, 5.0]}}, "N2O": {"fastest_at_400_°C": "N2O → N2 + O", "doubts": ["Some of these results are doubtful; see the notes after them."], "log10 of a ceiling on the calculated channels' forward rate per second at 200, 300 and 400 °C": {"ωB97M-V": [-8.2, -5.2, -3.2], "PBE0-D3(BJ)": [-12.3, -8.5, -5.9], "r²SCAN-D4": [-14.2, -10.2, -7.3], "ωB97M(2)": [-8.5, -5.5, -3.4], "CCSD(T)": [-7.4, -4.6, -2.6]}, "notes_on_the_results": {"doubts": ["The fastest channel, N2O → N2 + O, needs a change of spin, so its real rate may be lower by many powers of ten."]}}}}, "one_simulated_cycle": {"about": "Only the largest amounts are given.", "doses": [{"dose": "Cu(hfac)(vtms)", "gases_given_off_less_taken_up": {"CO(g)": 4.5, "CF4(g)": 3.6, "Cu(hfac)(vtms)(g)": -2.9, "vtms(g)": 2.9, "HF(g)": 2.9, "CO2(g)": 2.5, "CF2O(g)": 0.095}, "left_after_its_purge": {"C2*": 1.4, "F*": 1.4, "CCO*": 0.5}}, {"dose": "N2O", "gases_given_off_less_taken_up": {"N2O(g)": -110, "N2(g)": 110, "O2(g)": 51, "CO2(g)": 3.4, "CO(g)": 0.48, "CF2O(g)": 0.15}, "left_after_its_purge": {"O*": 4.3, "F*": 1.2}}]}}